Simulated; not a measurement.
{"material": "CuGa₂ on Ge(111)", "family": "metallic compounds on silicon and germanium", "design": {"semiconductor": "Ge", "face": "(111)", "contact": "CuGa2"}, "name": "CuGa₂ on Ge(111)", "semiconductor": "Ge", "semiconductor_face": "(111)", "contact": "CuGa2", "contact_structure": "relaxed from COD 1524302", "contact_space_group": "P4/mmm", "spin": "none, so any magnetic order is left out", "terminating_element": null, "segregated_element": null, "method": "Periodic cells of alternating semiconductor and contact, each with two interfaces and its own orientation of the contact, which takes the strain. The learned potential PET-MAD chose each cell's endings and arrangement. Our DFT code then relaxed all but the semiconductor's middle in r²SCAN (PAW, 480 eV). A barrier joins r²SCAN's Fermi level to the bulk's HSE06 band edges through the electrostatic potential in that middle, with spin–orbit coupling in the valence edge. It and the interface energy are means of the cell's two interfaces. The interface energy is against the bulk semiconductor and the strained contact, whose strain energy is the learned potential's, at the chemical potentials given, which are in the middle of any range that is left free, and against the pure element for any added atoms. That with no reservoir has each cell at the potentials that favour it least, of those that the two crystals allow. A relaxation has settled once its forces are under 0.12 eV/Å and the next step promises under 0.03 eV, or once they are under 0.35 eV/Å and two steps have gained under 0.03 eV.", "check_against_measurements": {"summary": "This method failed its comparison with measurements on such contacts. Against published barriers of 12 compound contacts on Si and Ge, half of them sputtered nitrides and most with one reading, it was 0.30 eV off (root mean square). The difference between two contacts was 0.36 eV off, which is worse than the 0.26 eV of predicting none, and had the right sign in only 7 of 18 pairs that differ by 0.2 eV or more. Three of the nitrides, including the worst miss, had an amorphous layer at the interface, which the calculation lacks, but it fails without them too. SiGe and interface energies are unchecked. So these values are this method's, and aren't known to be a real contact's.", "properties": {}}, "known_limit": "In the comparison with measurements, six of the seven contacts on Ge whose electron barriers were calculated under 0.35 eV measure 0.49 to 0.60 eV. So a low calculated electron barrier on Ge, or a high one for holes, is probably not a real contact's.", "notes": ["every interface is clean and at 0 K; the search lets the outer 3 to 4 Å of each crystal mix, which for a reactive metal can take up most or all of the contact, as that may be only 11 Å thick", "the search is short and can miss the lowest arrangement, and the barriers have no image lowering or band bending", "the k-mesh is shifted to leave out the zone's centre, so states at a band's very edge aren't sampled; a negative barrier means that the Fermi level lies in the band, and its size is rough", "VASP supplied the band edges' small steps from the k-mesh to the true extrema, and the spin–orbit shift"], "caution": "Some of these results are doubtful; see the notes after them.", "electron_barrier_eV": 0.71, "hole_barrier_eV": -0.06, "hse06_band_gap_eV": 0.65, "interface_energy_J_per_m2": 0.64, "interface_energy_with_no_reservoir_J_per_m2": 0.7, "values_are": "means over the cells", "cells_without_a_result": 0, "barrier_standard_error_eV": 0.07, "barrier_standard_error_is": "from the 0.14 eV by which such a contact's cells usually scatter", "chemical_potentials_against_the_elements_eV": {"Ge": 0.0, "Cu": -0.12, "Ga": -0.06}, "cells": [{"contact_face": "(001)", "contact_strains_percent": [4.8, 0.8], "area_angstrom2": 83.7, "formula": "Cu20Ga50Ge88", "electron_barrier_eV": 0.72, "hole_barrier_eV": -0.07, "interface_energy_J_per_m2": 0.64, "k_mesh": [4, 4, 1], "largest_force_eV_per_angstrom": 0.058, "relaxation_settled": true, "thickest_mixed_layer_angstrom": 0.4, "contact_atoms": 70, "contact_atoms_over_3.6_angstrom_from_the_semiconductors": 49, "structure_from_the_learned_potential": {"lattice_angstrom": [[-8.027, 0.0, 0.0], [2.007, -10.427, 0.0], [-2.4, -3.151, 37.853]], "species": ["Ga", "Ga", "Ga", "Ga", "Ga", "Ga", "Ga", "Ga", "Ga", "Ga", "Cu", "Cu", "Cu", "Cu", "Cu", "Cu", "Cu", "Cu", "Cu", "Cu", "Ga", "Ga", "Ga", "Ga", "Ga", "Ga", "Ga", "Ga", "Ga", "Ga", "Ge", "Ge", "Ge", "Ge", "Ge", "Ge", "Ge", "Ge", "Ge", "Ge", "Ge", "Ge", "Ge", "Ge", "Ge", "Ge", "Ge", "Ge", "Ge", "Ge", "Ge", "Ge", "Ge", "Ge", "Ge", "Ge", "Ge", "Ge", "Ge", "Ge", "Ge", "Ge", "Ge", "Ge", "Ge", "Ge", "Ge", "Ge", "Ge", "Ge", "Ge", "Ge", "Ge", "Ge", "Ge", "Ge", "Ge", "Ge", "Ge", "Ge", "Ge", "Ge", "Ge", "Ge", "Ge", "Ge", "Ge", "Ge", "Ge", "Ge", "Ge", "Ge", "Ge", "Ge", "Ge", "Ge", "Ge", "Ge", "Ge", "Ge", "Ge", "Ge", "Ge", "Ge", "Ge", "Ge", "Ge", "Ge", "Ge", "Ge", "Ge", "Ge", "Ge", "Ge", "Ga", "Ge", "Ge", "Ge", "Ge", "Ga", "Ga", "Ga", "Ga", "Ga", "Ga", "Ga", "Ga", "Ga", "Ga", "Ga", "Ga", "Ga", "Ga", "Ga", "Ga", "Ga", "Ga", "Ga", "Cu", "Cu", "Cu", "Cu", "Cu", "Cu", "Cu", "Cu", "Cu", "Cu", "Ga", "Ga", "Ga", "Ga", "Ga", "Ga", "Ga", "Ga", "Ga", "Ga"], "cartesian_positions_angstrom": [[-3.463, -7.327, -17.6], [0.552, -7.33, -17.581], [-1.521, -5.209, -17.596], [-5.536, -5.204, -17.604], [-5.586, -9.444, -17.545], [-1.572, -9.447, -17.553], [0.414, -3.076, -17.56], [-3.601, -3.074, -17.548], [-5.684, -1.072, -17.498], [-1.668, -1.074, -17.51], [-1.427, -7.33, -16.104], [-5.43, -7.322, -16.103], [0.49, -5.174, -16.105], [-3.528, -5.178, -16.108], [0.429, -9.439, -15.93], [-3.579, -9.426, -15.932], [-1.581, -3.166, -15.934], [-5.6, -3.165, -15.932], [-7.758, -1.029, -15.84], [-3.741, -1.025, -15.84], [0.59, -7.242, -14.499], [-3.421, -7.238, -14.493], [-5.478, -5.295, -14.408], [-1.465, -5.298, -14.411], [-1.555, -9.265, -14.381], [-5.568, -9.265, -14.385], [-3.586, -3.26, -14.366], [0.426, -3.26, -14.362], [-1.722, -1.096, -14.289], [-5.736, -1.09, -14.291], [-1.99, -8.217, -12.077], [-6.004, -8.218, -12.08], [-0.117, -4.524, -12.095], [-4.132, -4.526, -12.096], [-1.961, -1.154, -11.843], [-5.974, -1.154, -11.843], [0.001, -6.934, -11.297], [-4.014, -6.935, -11.296], [-2.085, -3.474, -11.043], [-6.097, -3.474, -11.042], [-3.978, -0.013, -10.986], [-7.991, -0.012, -10.986], [0.003, -6.942, -8.735], [-4.01, -6.943, -8.735], [-2.006, -3.492, -8.59], [-6.019, -3.491, -8.59], [-3.995, 0.006, -8.548], [-8.008, 0.006, -8.548], [-2.005, -5.819, -7.813], [-6.017, -5.819, -7.813], [-3.998, -9.233, -7.787], [0.016, -9.232, -7.788], [-4.009, -2.326, -7.773], [0.004, -2.325, -7.773], [0.0, -2.317, -5.325], [0.0, -9.268, -5.325], [-4.013, -2.317, -5.325], [-4.013, -9.268, -5.325], [-6.02, -5.793, -5.325], [-2.007, -5.793, -5.325], [-6.02, -1.158, -4.506], [-6.02, -8.11, -4.506], [-2.007, -1.158, -4.506], [-2.007, -8.11, -4.506], [-4.013, -4.634, -4.506], [0.0, -4.634, -4.506], [-6.02, -1.158, -2.048], [-6.02, -8.11, -2.048], [-2.007, -1.158, -2.048], [-2.007, -8.11, -2.048], [-4.013, -4.634, -2.048], [0.0, -4.634, -2.048], [-4.013, 0.0, -1.229], [-4.013, -6.951, -1.229], [0.0, 0.0, -1.229], [0.0, -6.951, -1.229], [-2.007, -3.476, -1.229], [-6.02, -3.476, -1.229], [-4.013, 0.0, 1.229], [-4.013, -6.951, 1.229], [0.0, 0.0, 1.229], [0.0, -6.951, 1.229], [-2.007, -3.476, 1.229], [-6.02, -3.476, 1.229], [0.0, -9.268, 2.048], [-2.007, -5.793, 2.048], [-4.013, -9.268, 2.048], [-6.02, -5.793, 2.048], [0.0, -2.317, 2.048], [-4.013, -2.317, 2.048], [0.0, -9.268, 4.506], [-2.007, -5.793, 4.506], [-4.013, -9.268, 4.506], [-6.02, -5.793, 4.506], [0.0, -2.317, 4.506], [-4.013, -2.317, 4.506], [-6.02, -8.11, 5.325], [0.0, -4.634, 5.325], [-2.007, -8.11, 5.325], [-4.013, -4.634, 5.325], [-6.02, -1.158, 5.325], [-2.007, -1.158, 5.325], [-0.009, -4.637, 7.758], [-4.014, -4.627, 7.766], [-2.006, -8.165, 7.783], [-6.031, -8.15, 7.788], [-2.028, -1.109, 7.822], [-6.014, -1.111, 7.822], [-0.012, -6.959, 8.534], [-4.013, -6.959, 8.548], [-6.029, -3.463, 8.563], [-2.009, -3.457, 8.579], [-0.008, -0.01, 8.764], [-4.023, -0.002, 8.812], [-0.025, -6.923, 10.919], [-3.998, -6.95, 10.983], [-6.007, -3.485, 11.003], [-2.026, -3.459, 11.025], [1.987, -10.416, 11.306], [-2.02, -10.415, 11.366], [-4.022, -4.364, 12.128], [0.001, -4.336, 12.117], [-6.046, -6.228, 12.152], [-1.992, -6.162, 12.161], [0.018, -9.033, 12.211], [-4.07, -9.063, 12.216], [-6.087, -1.364, 12.234], [-1.986, -1.341, 12.259], [-3.938, -0.042, 14.546], [-7.973, -0.04, 14.709], [-3.987, -4.171, 14.599], [0.029, -4.196, 14.591], [0.07, -8.418, 14.632], [-3.992, -8.403, 14.622], [-6.0, -2.065, 14.631], [-5.985, -6.291, 14.621], [-1.994, -6.321, 14.626], [-1.939, -2.095, 14.639], [-5.975, -8.325, 16.261], [-6.001, -4.186, 16.187], [0.021, -6.281, 16.181], [-1.97, -8.391, 16.212], [-5.924, -0.013, 16.287], [0.033, -2.179, 16.267], [-1.979, -4.217, 16.186], [-3.999, -6.252, 16.193], [-1.976, -0.053, 16.304], [-3.979, -2.114, 16.221], [-3.966, -8.336, 17.778], [-3.993, -4.194, 17.821], [-6.004, -6.246, 17.807], [0.028, -8.356, 17.768], [-3.964, -0.036, 17.819], [-5.982, -2.122, 17.798], [0.018, -4.229, 17.837], [-1.99, -6.278, 17.789], [-7.972, -0.035, 17.792], [-1.985, -2.15, 17.806]]}, "structure_relaxed_in_r2scan": {"lattice_angstrom": [[-8.027, 0.0, 0.0], [2.007, -10.427, 0.0], [-2.332, -3.165, 37.858]], "species": ["Ga", "Ga", "Ga", "Ga", "Ga", "Ga", "Ga", "Ga", "Ga", "Ga", "Cu", "Cu", "Cu", "Cu", "Cu", "Cu", "Cu", "Cu", "Cu", "Cu", "Ga", "Ga", "Ga", "Ga", "Ga", "Ga", "Ga", "Ga", "Ga", "Ga", "Ge", "Ge", "Ge", "Ge", "Ge", "Ge", "Ge", "Ge", "Ge", "Ge", "Ge", "Ge", "Ge", "Ge", "Ge", "Ge", "Ge", "Ge", "Ge", "Ge", "Ge", "Ge", "Ge", "Ge", "Ge", "Ge", "Ge", "Ge", "Ge", "Ge", "Ge", "Ge", "Ge", "Ge", "Ge", "Ge", "Ge", "Ge", "Ge", "Ge", "Ge", "Ge", "Ge", "Ge", "Ge", "Ge", "Ge", "Ge", "Ge", "Ge", "Ge", "Ge", "Ge", "Ge", "Ge", "Ge", "Ge", "Ge", "Ge", "Ge", "Ge", "Ge", "Ge", "Ge", "Ge", "Ge", "Ge", "Ge", "Ge", "Ge", "Ge", "Ge", "Ge", "Ge", "Ge", "Ge", "Ge", "Ge", "Ge", "Ge", "Ge", "Ge", "Ge", "Ge", "Ga", "Ge", "Ge", "Ge", "Ge", "Ga", "Ga", "Ga", "Ga", "Ga", "Ga", "Ga", "Ga", "Ga", "Ga", "Ga", "Ga", "Ga", "Ga", "Ga", "Ga", "Ga", "Ga", "Ga", "Cu", "Cu", "Cu", "Cu", "Cu", "Cu", "Cu", "Cu", "Cu", "Cu", "Ga", "Ga", "Ga", "Ga", "Ga", "Ga", "Ga", "Ga", "Ga", "Ga"], "cartesian_positions_angstrom": [[-3.569, -7.34, -17.623], [0.433, -7.338, -17.612], [-1.567, -5.251, -17.616], [-5.579, -5.229, -17.634], [-5.703, -9.45, -17.585], [-1.685, -9.48, -17.592], [0.373, -2.978, -17.542], [-3.639, -2.988, -17.539], [-5.731, -1.085, -17.461], [-1.721, -1.089, -17.468], [-1.566, -7.387, -16.182], [-5.573, -7.346, -16.2], [0.455, -5.121, -16.172], [-3.572, -5.132, -16.164], [0.288, -9.474, -15.909], [-3.711, -9.471, -15.915], [-1.62, -3.229, -15.942], [-5.623, -3.23, -15.933], [-7.793, -0.91, -15.805], [-3.78, -0.941, -15.793], [0.444, -7.224, -14.664], [-3.578, -7.234, -14.664], [-5.543, -5.324, -14.388], [-1.521, -5.317, -14.411], [-1.682, -9.182, -14.323], [-5.692, -9.167, -14.34], [-3.624, -3.259, -14.365], [0.379, -3.236, -14.376], [-1.76, -1.168, -14.272], [-5.782, -1.156, -14.272], [-1.902, -8.235, -11.999], [-5.919, -8.229, -12.006], [-0.014, -4.549, -12.077], [-4.025, -4.545, -12.068], [-1.917, -1.162, -11.817], [-5.932, -1.162, -11.816], [0.086, -6.953, -11.245], [-3.926, -6.955, -11.249], [-1.995, -3.488, -11.026], [-6.013, -3.489, -11.029], [-3.933, -0.031, -10.955], [-7.946, -0.027, -10.96], [0.049, -6.946, -8.706], [-3.964, -6.945, -8.707], [-1.98, -3.489, -8.579], [-5.996, -3.489, -8.58], [-3.967, -0.01, -8.531], [-7.98, -0.007, -8.534], [-1.966, -5.816, -7.809], [-5.98, -5.816, -7.809], [-3.971, -9.246, -7.784], [0.042, -9.247, -7.783], [-3.988, -2.333, -7.766], [0.027, -2.331, -7.767], [0.0, -2.317, -5.325], [0.0, -9.268, -5.325], [-4.013, -2.317, -5.325], [-4.013, -9.268, -5.325], [-6.02, -5.793, -5.325], [-2.007, -5.793, -5.325], [-6.02, -1.158, -4.506], [-6.02, -8.11, -4.506], [-2.007, -1.158, -4.506], [-2.007, -8.11, -4.506], [-4.013, -4.634, -4.506], [0.0, -4.634, -4.506], [-6.02, -1.158, -2.048], [-6.02, -8.11, -2.048], [-2.007, -1.158, -2.048], [-2.007, -8.11, -2.048], [-4.013, -4.634, -2.048], [0.0, -4.634, -2.048], [-4.013, 0.0, -1.229], [-4.013, -6.951, -1.229], [0.0, 0.0, -1.229], [0.0, -6.951, -1.229], [-2.007, -3.476, -1.229], [-6.02, -3.476, -1.229], [-4.013, 0.0, 1.229], [-4.013, -6.951, 1.229], [0.0, 0.0, 1.229], [0.0, -6.951, 1.229], [-2.007, -3.476, 1.229], [-6.02, -3.476, 1.229], [0.0, -9.268, 2.048], [-2.007, -5.793, 2.048], [-4.013, -9.268, 2.048], [-6.02, -5.793, 2.048], [0.0, -2.317, 2.048], [-4.013, -2.317, 2.048], [0.0, -9.268, 4.506], [-2.007, -5.793, 4.506], [-4.013, -9.268, 4.506], [-6.02, -5.793, 4.506], [0.0, -2.317, 4.506], [-4.013, -2.317, 4.506], [-6.02, -8.11, 5.325], [0.0, -4.634, 5.325], [-2.007, -8.11, 5.325], [-4.013, -4.634, 5.325], [-6.02, -1.158, 5.325], [-2.007, -1.158, 5.325], [-0.01, -4.623, 7.753], [-4.016, -4.616, 7.76], [-2.006, -8.149, 7.786], [-6.029, -8.134, 7.787], [-2.022, -1.107, 7.815], [-6.019, -1.109, 7.817], [-0.011, -6.939, 8.53], [-4.013, -6.939, 8.543], [-6.03, -3.46, 8.546], [-2.012, -3.453, 8.556], [-0.01, 0.001, 8.751], [-4.021, -0.005, 8.772], [-0.026, -6.9, 10.916], [-4.003, -6.938, 10.973], [-6.015, -3.449, 10.975], [-2.022, -3.429, 10.99], [1.985, -10.364, 11.305], [-2.003, -10.381, 11.31], [-4.018, -4.33, 12.099], [-0.004, -4.318, 12.093], [-6.04, -6.247, 12.198], [-1.997, -6.234, 12.22], [-0.026, -8.998, 12.256], [-4.041, -9.044, 12.262], [-6.069, -1.34, 12.266], [-1.956, -1.322, 12.293], [-3.938, -0.103, 14.661], [-7.98, -0.094, 14.653], [-3.997, -4.174, 14.569], [0.015, -4.181, 14.558], [0.076, -8.389, 14.691], [-3.984, -8.367, 14.667], [-6.002, -2.098, 14.657], [-5.984, -6.345, 14.666], [-1.997, -6.359, 14.682], [-1.953, -2.122, 14.669], [-5.965, -8.404, 16.297], [-6.008, -4.246, 16.185], [0.018, -6.202, 16.199], [-1.967, -8.434, 16.265], [-5.957, -0.009, 16.319], [0.035, -2.223, 16.266], [-1.982, -4.266, 16.188], [-4.005, -6.182, 16.22], [-1.956, -0.053, 16.347], [-3.977, -2.183, 16.235], [-3.959, -8.318, 17.77], [-3.996, -4.194, 17.859], [-6.009, -6.272, 17.826], [0.04, -8.341, 17.751], [-3.97, -0.086, 17.816], [-5.988, -2.168, 17.772], [0.028, -4.227, 17.869], [-1.99, -6.293, 17.817], [-7.967, -0.094, 17.801], [-1.977, -2.203, 17.785]]}}, {"contact_face": "(100)", "contact_strains_percent": [4.0, -0.5], "area_angstrom2": 83.7, "formula": "Cu20Ga50Ge85", "electron_barrier_eV": 0.71, "hole_barrier_eV": -0.06, "interface_energy_J_per_m2": 0.72, "k_mesh": [4, 4, 1], "largest_force_eV_per_angstrom": 0.051, "relaxation_settled": true, "thickest_mixed_layer_angstrom": 0.0, "contact_atoms": 70, "contact_atoms_over_3.6_angstrom_from_the_semiconductors": 47, "structure_from_the_learned_potential": {"lattice_angstrom": [[-8.027, 0.0, 0.0], [2.007, -10.427, 0.0], [-1.337, 1.43, 37.174]], "species": ["Ga", "Ga", "Ga", "Ga", "Ga", "Ga", "Ga", "Ga", "Ga", "Ga", "Cu", "Cu", "Cu", "Cu", "Cu", "Ga", "Ga", "Ga", "Ga", "Ga", "Ga", "Ga", "Ga", "Ge", "Ge", "Ga", "Ge", "Ge", "Ge", "Ge", "Ge", "Ge", "Ge", "Ge", "Ge", "Ge", "Ge", "Ge", "Ge", "Ge", "Ge", "Ge", "Ge", "Ge", "Ge", "Ge", "Ge", "Ge", "Ge", "Ge", "Ge", "Ge", "Ge", "Ge", "Ge", "Ge", "Ge", "Ge", "Ge", "Ge", "Ge", "Ge", "Ge", "Ge", "Ge", "Ge", "Ge", "Ge", "Ge", "Ge", "Ge", "Ge", "Ge", "Ge", "Ge", "Ge", "Ge", "Ge", "Ge", "Ge", "Ge", "Ge", "Ge", "Ge", "Ge", "Ge", "Ge", "Ge", "Ge", "Ge", "Ge", "Ge", "Ge", "Ge", "Ge", "Ge", "Ge", "Ge", "Ge", "Ge", "Ge", "Ge", "Ge", "Ge", "Ge", "Ge", "Ge", "Ge", "Ge", "Ga", "Ga", "Ga", "Ga", "Ga", "Ga", "Ga", "Ga", "Ga", "Ga", "Ga", "Cu", "Cu", "Cu", "Cu", "Cu", "Ga", "Ga", "Ga", "Ga", "Ga", "Ga", "Ga", "Ga", "Ga", "Ga", "Cu", "Cu", "Cu", "Cu", "Cu", "Ga", "Ga", "Ga", "Ga", "Ga", "Ga", "Ga", "Ga", "Ga", "Ga", "Cu", "Cu", "Cu", "Cu", "Cu"], "cartesian_positions_angstrom": [[-4.139, -2.405, -14.5], [-6.023, -8.598, -14.545], [-2.006, -4.506, -14.429], [-6.142, -0.238, -14.438], [-0.055, -6.578, -14.426], [-1.844, -8.374, -14.446], [0.282, -2.212, -14.37], [0.291, -10.472, -14.334], [-3.789, -6.398, -14.181], [-5.793, -4.271, -14.252], [-1.988, -2.227, -13.228], [-3.913, -0.2, -13.227], [-5.997, -6.442, -12.861], [-4.127, -8.738, -12.763], [0.136, -4.654, -12.752], [1.245, -8.887, -12.105], [-2.085, -5.631, -11.967], [-4.132, -2.345, -11.83], [-1.689, -8.376, -11.841], [0.224, -2.345, -11.759], [-5.817, -4.15, -11.306], [-4.255, -6.689, -11.175], [0.192, -6.745, -11.166], [-1.946, -3.355, -11.002], [-4.797, -0.026, -10.933], [-7.295, -0.092, -10.991], [-6.032, -3.574, -8.773], [-4.035, -6.93, -8.69], [0.032, -6.913, -8.683], [-1.989, -3.431, -8.543], [-5.976, -10.413, -8.624], [-2.043, -10.419, -8.57], [0.017, -9.253, -7.839], [-4.076, -2.345, -7.806], [-2.006, -5.794, -7.814], [0.066, -2.311, -7.792], [-6.013, -5.8, -7.756], [-4.024, -9.221, -7.748], [0.0, -2.317, -5.325], [0.0, -9.268, -5.325], [-4.013, -2.317, -5.325], [-4.013, -9.268, -5.325], [-6.02, -5.793, -5.325], [-2.007, -5.793, -5.325], [-6.02, -1.158, -4.506], [-6.02, -8.11, -4.506], [-2.007, -1.158, -4.506], [-2.007, -8.11, -4.506], [-4.013, -4.634, -4.506], [0.0, -4.634, -4.506], [-6.02, -1.158, -2.048], [-6.02, -8.11, -2.048], [-2.007, -1.158, -2.048], [-2.007, -8.11, -2.048], [-4.013, -4.634, -2.048], [0.0, -4.634, -2.048], [-4.013, 0.0, -1.229], [-4.013, -6.951, -1.229], [0.0, 0.0, -1.229], [0.0, -6.951, -1.229], [-2.007, -3.476, -1.229], [-6.02, -3.476, -1.229], [-4.013, 0.0, 1.229], [-4.013, -6.951, 1.229], [0.0, 0.0, 1.229], [0.0, -6.951, 1.229], [-2.007, -3.476, 1.229], [-6.02, -3.476, 1.229], [0.0, -9.268, 2.048], [-2.007, -5.793, 2.048], [-4.013, -9.268, 2.048], [-6.02, -5.793, 2.048], [0.0, -2.317, 2.048], [-4.013, -2.317, 2.048], [0.0, -9.268, 4.506], [-2.007, -5.793, 4.506], [-4.013, -9.268, 4.506], [-6.02, -5.793, 4.506], [0.0, -2.317, 4.506], [-4.013, -2.317, 4.506], [-6.02, -8.11, 5.325], [0.0, -4.634, 5.325], [-2.007, -8.11, 5.325], [-4.013, -4.634, 5.325], [-6.02, -1.158, 5.325], [-2.007, -1.158, 5.325], [-2.046, -1.142, 7.779], [-4.0, -4.646, 7.781], [0.026, -4.65, 7.779], [-6.066, -1.166, 7.788], [-2.01, -8.103, 7.795], [-6.01, -8.091, 7.805], [-1.984, -3.47, 8.546], [1.959, -10.414, 8.624], [-4.072, 0.001, 8.619], [-6.0, -3.486, 8.614], [-0.001, -6.958, 8.653], [-3.993, -6.946, 8.68], [-1.961, -3.45, 10.986], [-5.971, -3.529, 11.072], [1.904, -10.41, 11.101], [-4.139, -0.034, 11.093], [0.042, -6.967, 11.141], [-3.999, -6.913, 11.174], [0.058, -2.336, 11.861], [-3.969, -2.348, 11.899], [-1.929, -5.731, 11.923], [-0.18, -9.296, 11.963], [-4.129, -9.248, 11.97], [-5.994, -5.804, 12.048], [-7.414, -2.666, 14.263], [-5.012, -9.234, 14.327], [-1.548, -4.865, 14.303], [-3.547, -2.912, 14.308], [1.018, -7.012, 14.32], [-0.825, -8.926, 14.415], [-5.099, -5.029, 14.405], [-2.785, -7.081, 14.699], [-5.477, -1.066, 14.761], [-0.95, -0.433, 14.72], [0.636, -4.817, 15.67], [-1.424, -2.762, 15.766], [-3.207, -0.755, 15.852], [-4.985, -7.217, 15.874], [-3.051, -9.261, 15.972], [0.67, -7.121, 17.012], [-5.105, -4.908, 17.076], [-7.124, -2.725, 17.065], [-5.342, -9.299, 17.23], [-1.463, -5.093, 17.063], [-3.463, -3.003, 17.243], [-0.935, -9.042, 17.342], [-5.359, -0.956, 17.422], [-1.06, -0.702, 17.386], [-2.998, -7.018, 17.417], [-1.213, -2.95, 18.551], [-3.19, -0.849, 18.726], [0.741, -4.939, 18.385], [-3.166, -9.201, 18.721], [-5.281, -7.029, 18.563], [-7.055, -2.859, 19.96], [-0.978, -0.763, 20.076], [-5.145, -4.827, 19.917], [-0.991, -9.049, 20.124], [-3.072, -6.92, 20.034], [-5.413, -0.953, 20.064], [-5.44, -9.212, 19.979], [-3.352, -3.109, 20.028], [0.573, -7.096, 19.875], [-1.33, -5.107, 19.913], [-1.151, -2.975, 21.377], [-3.181, -0.89, 21.368], [0.815, -4.951, 21.456], [-3.257, -9.119, 21.363], [-5.279, -6.973, 21.283]]}, "structure_relaxed_in_r2scan": {"lattice_angstrom": [[-8.027, 0.0, 0.0], [2.007, -10.427, 0.0], [-1.356, 1.43, 37.15]], "species": ["Ga", "Ga", "Ga", "Ga", "Ga", "Ga", "Ga", "Ga", "Ga", "Ga", "Cu", "Cu", "Cu", "Cu", "Cu", "Ga", "Ga", "Ga", "Ga", "Ga", "Ga", "Ga", "Ga", "Ge", "Ge", "Ga", "Ge", "Ge", "Ge", "Ge", "Ge", "Ge", "Ge", "Ge", "Ge", "Ge", "Ge", "Ge", "Ge", "Ge", "Ge", "Ge", "Ge", "Ge", "Ge", "Ge", "Ge", "Ge", "Ge", "Ge", "Ge", "Ge", "Ge", "Ge", "Ge", "Ge", "Ge", "Ge", "Ge", "Ge", "Ge", "Ge", "Ge", "Ge", "Ge", "Ge", "Ge", "Ge", "Ge", "Ge", "Ge", "Ge", "Ge", "Ge", "Ge", "Ge", "Ge", "Ge", "Ge", "Ge", "Ge", "Ge", "Ge", "Ge", "Ge", "Ge", "Ge", "Ge", "Ge", "Ge", "Ge", "Ge", "Ge", "Ge", "Ge", "Ge", "Ge", "Ge", "Ge", "Ge", "Ge", "Ge", "Ge", "Ge", "Ge", "Ge", "Ge", "Ge", "Ge", "Ga", "Ga", "Ga", "Ga", "Ga", "Ga", "Ga", "Ga", "Ga", "Ga", "Ga", "Cu", "Cu", "Cu", "Cu", "Cu", "Ga", "Ga", "Ga", "Ga", "Ga", "Ga", "Ga", "Ga", "Ga", "Ga", "Cu", "Cu", "Cu", "Cu", "Cu", "Ga", "Ga", "Ga", "Ga", "Ga", "Ga", "Ga", "Ga", "Ga", "Ga", "Cu", "Cu", "Cu", "Cu", "Cu"], "cartesian_positions_angstrom": [[-4.127, -2.428, -14.486], [-5.965, -8.641, -14.531], [-1.972, -4.526, -14.408], [-6.13, -0.232, -14.403], [-0.013, -6.627, -14.402], [-1.876, -8.367, -14.456], [0.277, -2.222, -14.387], [0.282, -10.465, -14.307], [-3.782, -6.438, -14.12], [-5.763, -4.307, -14.23], [-1.982, -2.225, -13.203], [-3.908, -0.21, -13.228], [-5.978, -6.469, -12.8], [-4.163, -8.748, -12.668], [0.138, -4.668, -12.781], [1.208, -8.922, -12.095], [-2.068, -5.657, -11.95], [-4.174, -2.322, -11.832], [-1.646, -8.405, -11.859], [0.208, -2.349, -11.78], [-5.843, -4.139, -11.296], [-4.23, -6.685, -11.132], [0.199, -6.749, -11.154], [-1.997, -3.36, -11.01], [-4.817, -0.014, -10.923], [-7.315, -0.106, -10.969], [-6.045, -3.561, -8.768], [-4.038, -6.924, -8.659], [0.021, -6.913, -8.669], [-1.995, -3.42, -8.537], [-5.984, -10.408, -8.606], [-2.045, -10.4, -8.56], [0.013, -9.249, -7.836], [-4.087, -2.334, -7.82], [-2.01, -5.785, -7.815], [0.06, -2.303, -7.795], [-6.023, -5.79, -7.761], [-4.028, -9.219, -7.746], [0.0, -2.317, -5.325], [0.0, -9.268, -5.325], [-4.013, -2.317, -5.325], [-4.013, -9.268, -5.325], [-6.02, -5.793, -5.325], [-2.007, -5.793, -5.325], [-6.02, -1.158, -4.506], [-6.02, -8.11, -4.506], [-2.007, -1.158, -4.506], [-2.007, -8.11, -4.506], [-4.013, -4.634, -4.506], [0.0, -4.634, -4.506], [-6.02, -1.158, -2.048], [-6.02, -8.11, -2.048], [-2.007, -1.158, -2.048], [-2.007, -8.11, -2.048], [-4.013, -4.634, -2.048], [0.0, -4.634, -2.048], [-4.013, 0.0, -1.229], [-4.013, -6.951, -1.229], [0.0, 0.0, -1.229], [0.0, -6.951, -1.229], [-2.007, -3.476, -1.229], [-6.02, -3.476, -1.229], [-4.013, 0.0, 1.229], [-4.013, -6.951, 1.229], [0.0, 0.0, 1.229], [0.0, -6.951, 1.229], [-2.007, -3.476, 1.229], [-6.02, -3.476, 1.229], [0.0, -9.268, 2.048], [-2.007, -5.793, 2.048], [-4.013, -9.268, 2.048], [-6.02, -5.793, 2.048], [0.0, -2.317, 2.048], [-4.013, -2.317, 2.048], [0.0, -9.268, 4.506], [-2.007, -5.793, 4.506], [-4.013, -9.268, 4.506], [-6.02, -5.793, 4.506], [0.0, -2.317, 4.506], [-4.013, -2.317, 4.506], [-6.02, -8.11, 5.325], [0.0, -4.634, 5.325], [-2.007, -8.11, 5.325], [-4.013, -4.634, 5.325], [-6.02, -1.158, 5.325], [-2.007, -1.158, 5.325], [-2.045, -1.138, 7.785], [-4.0, -4.645, 7.786], [0.024, -4.648, 7.789], [-6.059, -1.164, 7.792], [-2.002, -8.107, 7.805], [-5.999, -8.093, 7.811], [-1.988, -3.464, 8.539], [1.962, -10.415, 8.614], [-4.072, -0.0, 8.625], [-5.998, -3.482, 8.604], [0.01, -6.96, 8.648], [-3.982, -6.943, 8.68], [-1.959, -3.434, 10.98], [-5.974, -3.513, 11.065], [1.904, -10.396, 11.09], [-4.139, -0.032, 11.106], [0.054, -6.958, 11.142], [-3.98, -6.9, 11.182], [0.058, -2.314, 11.837], [-3.968, -2.345, 11.893], [-1.907, -5.711, 11.902], [-0.172, -9.288, 11.942], [-4.13, -9.239, 11.961], [-5.976, -5.785, 12.025], [-7.443, -2.583, 14.251], [-5.004, -9.217, 14.325], [-1.496, -4.875, 14.271], [-3.533, -2.947, 14.303], [1.017, -6.976, 14.315], [-0.828, -8.915, 14.4], [-5.137, -5.007, 14.381], [-2.77, -7.09, 14.746], [-5.459, -1.097, 14.746], [-0.956, -0.389, 14.71], [0.624, -4.797, 15.655], [-1.44, -2.746, 15.743], [-3.209, -0.753, 15.832], [-4.996, -7.201, 15.878], [-3.034, -9.292, 15.967], [0.698, -7.14, 17.003], [-5.139, -4.891, 17.025], [-7.156, -2.697, 17.036], [-5.315, -9.324, 17.184], [-1.463, -5.107, 17.008], [-3.466, -3.029, 17.218], [-0.929, -9.036, 17.331], [-5.349, -0.975, 17.426], [-1.065, -0.684, 17.39], [-3.003, -7.03, 17.409], [-1.222, -2.954, 18.514], [-3.182, -0.885, 18.706], [0.725, -4.937, 18.339], [-3.17, -9.198, 18.705], [-5.269, -7.036, 18.54], [-7.084, -2.877, 19.946], [-1.0, -0.774, 20.08], [-5.164, -4.816, 19.879], [-1.02, -9.057, 20.152], [-3.084, -6.904, 20.02], [-5.418, -0.97, 20.055], [-5.433, -9.223, 19.958], [-3.323, -3.142, 20.046], [0.58, -7.098, 19.852], [-1.289, -5.121, 19.9], [-1.133, -3.016, 21.397], [-3.226, -0.909, 21.355], [0.832, -4.973, 21.447], [-3.28, -9.123, 21.357], [-5.292, -6.959, 21.227]]}}, {"contact_face": "(001)", "contact_strains_percent": [-1.2, -5.0], "area_angstrom2": 111.6, "formula": "Cu31Ga84Ge116", "electron_barrier_eV": 0.72, "hole_barrier_eV": -0.07, "interface_energy_J_per_m2": 0.62, "rough_electron_barriers_at_the_semiconductors_upper_and_lower_faces_from_the_field_in_its_middle_eV": [0.77, 0.67], "k_mesh": [4, 2, 1], "largest_force_eV_per_angstrom": 0.056, "relaxation_settled": true, "thickest_mixed_layer_angstrom": 0.3, "contact_atoms": 115, "contact_atoms_over_3.6_angstrom_from_the_semiconductors": 90, "structure_from_the_learned_potential": {"lattice_angstrom": [[8.027, 0.0, 0.0], [0.0, 13.902, 0.0], [-2.996, -0.339, 40.483]], "species": ["Ga", "Ga", "Ga", "Ga", "Ga", "Ga", "Ga", "Ga", "Ga", "Ga", "Ga", "Ga", "Ga", "Ga", "Ga", "Ga", "Ga", "Ga", "Ga", "Ga", "Ga", "Ga", "Ga", "Ga", "Ge", "Ge", "Ge", "Ge", "Ge", "Ge", "Ge", "Ge", "Ge", "Ge", "Ge", "Ge", "Ge", "Ge", "Ge", "Ge", "Ge", "Ge", "Ge", "Ge", "Ge", "Ge", "Ge", "Ge", "Ge", "Ge", "Ge", "Ge", "Ge", "Ge", "Ge", "Ge", "Ge", "Ge", "Ge", "Ge", "Ge", "Ge", "Ge", "Ge", "Ge", "Ge", "Ge", "Ge", "Ge", "Ge", "Ge", "Ge", "Ge", "Ge", "Ge", "Ge", "Ge", "Ge", "Ge", "Ge", "Ge", "Ge", "Ge", "Ge", "Ge", "Ge", "Ge", "Ge", "Ge", "Ge", "Ge", "Ge", "Ge", "Ge", "Ge", "Ge", "Ge", "Ge", "Ge", "Ge", "Ge", "Ge", "Ge", "Ge", "Ge", "Ge", "Ge", "Ge", "Ge", "Ge", "Ge", "Ge", "Ge", "Ge", "Ge", "Ge", "Ge", "Ge", "Ge", "Ge", "Ge", "Ge", "Ge", "Ge", "Ge", "Ge", "Ge", "Ge", "Ge", "Ge", "Ge", "Ge", "Ge", "Ge", "Ge", "Ge", "Ga", "Ga", "Ge", "Ga", "Ge", "Ge", "Ga", "Ge", "Ga", "Ga", "Ga", "Ga", "Ga", "Ga", "Ga", "Ga", "Cu", "Ga", "Ga", "Ga", "Ga", "Ga", "Ga", "Ga", "Ga", "Ga", "Ga", "Ga", "Ga", "Ga", "Ga", "Ga", "Ga", "Ga", "Ga", "Cu", "Cu", "Cu", "Cu", "Cu", "Cu", "Cu", "Cu", "Cu", "Cu", "Cu", "Cu", "Cu", "Cu", "Cu", "Ga", "Ga", "Ga", "Ga", "Ga", "Ga", "Ga", "Ga", "Ga", "Ga", "Ga", "Ga", "Ga", "Ga", "Ga", "Ga", "Ga", "Ga", "Ga", "Ga", "Ga", "Ga", "Ga", "Ga", "Ga", "Ga", "Ga", "Ga", "Ga", "Ga", "Cu", "Cu", "Cu", "Cu", "Cu", "Cu", "Cu", "Cu", "Cu", "Cu", "Cu", "Cu", "Cu", "Cu", "Cu"], "cartesian_positions_angstrom": [[3.53, 5.793, -16.684], [0.894, 5.787, -16.665], [6.212, 5.788, -16.603], [6.207, 8.642, -16.453], [6.308, 11.319, -16.406], [6.201, 2.922, -16.399], [3.611, 0.217, -16.372], [6.305, 0.22, -16.368], [3.499, 8.627, -16.411], [3.493, 2.944, -16.393], [3.611, 11.332, -16.385], [0.903, 0.204, -16.341], [0.907, 11.344, -16.346], [0.899, 2.958, -16.356], [0.898, 8.616, -16.376], [2.22, 12.738, -14.559], [5.309, 12.689, -14.526], [7.585, 8.201, -14.23], [4.656, 8.158, -14.227], [7.616, 3.392, -14.206], [4.606, 3.381, -14.189], [0.715, 5.818, -14.197], [3.5, 5.773, -14.192], [6.139, 5.778, -14.051], [2.012, 12.748, -12.1], [5.919, 12.712, -12.097], [4.103, 9.201, -12.026], [7.984, 9.228, -12.005], [7.993, 2.376, -11.98], [4.1, 2.367, -11.97], [2.044, 5.774, -11.923], [6.061, 5.778, -11.598], [7.976, 13.889, -11.296], [2.033, 10.396, -11.28], [3.991, 13.92, -11.163], [6.022, 10.432, -11.119], [2.034, 3.438, -11.114], [4.022, 6.98, -10.956], [0.06, 6.994, -10.946], [6.047, 3.433, -10.896], [8.015, 13.895, -8.747], [2.017, 10.431, -8.738], [3.998, 13.911, -8.67], [6.025, 10.444, -8.642], [2.017, 3.465, -8.635], [4.003, 6.953, -8.527], [0.039, 6.962, -8.521], [6.036, 3.452, -8.488], [0.02, 11.594, -7.831], [4.004, 11.593, -7.821], [1.984, 1.145, -7.816], [6.023, 1.115, -7.789], [6.03, 8.126, -7.781], [2.022, 8.157, -7.762], [0.029, 4.629, -7.762], [4.008, 4.62, -7.762], [6.02, 8.11, -5.325], [2.007, 8.11, -5.325], [8.027, 11.585, -5.325], [6.02, 1.158, -5.325], [4.013, 11.585, -5.325], [2.007, 1.158, -5.325], [8.027, 4.634, -5.325], [4.013, 4.634, -5.325], [0.0, 9.268, -4.506], [4.013, 9.268, -4.506], [2.007, 12.744, -4.506], [0.0, 2.317, -4.506], [6.02, 12.744, -4.506], [4.013, 2.317, -4.506], [2.007, 5.793, -4.506], [6.02, 5.793, -4.506], [8.027, 9.268, -2.048], [4.013, 9.268, -2.048], [2.007, 12.744, -2.048], [8.027, 2.317, -2.048], [6.02, 12.744, -2.048], [4.013, 2.317, -2.048], [2.007, 5.793, -2.048], [6.02, 5.793, -2.048], [2.007, 10.427, -1.229], [6.02, 10.427, -1.229], [4.013, 13.902, -1.229], [2.007, 3.476, -1.229], [0.0, 13.902, -1.229], [6.02, 3.476, -1.229], [4.013, 6.951, -1.229], [0.0, 6.951, -1.229], [2.007, 10.427, 1.229], [6.02, 10.427, 1.229], [4.013, 13.902, 1.229], [2.007, 3.476, 1.229], [8.027, 13.902, 1.229], [6.02, 3.476, 1.229], [4.013, 6.951, 1.229], [8.027, 6.951, 1.229], [4.013, 11.585, 2.048], [0.0, 11.585, 2.048], [6.02, 1.158, 2.048], [4.013, 4.634, 2.048], [2.007, 1.158, 2.048], [0.0, 4.634, 2.048], [6.02, 8.11, 2.048], [2.007, 8.11, 2.048], [4.013, 11.585, 4.506], [8.027, 11.585, 4.506], [6.02, 1.158, 4.506], [4.013, 4.634, 4.506], [2.007, 1.158, 4.506], [8.027, 4.634, 4.506], [6.02, 8.11, 4.506], [2.007, 8.11, 4.506], [6.02, 12.744, 5.325], [2.007, 12.744, 5.325], [0.0, 2.317, 5.325], [6.02, 5.793, 5.325], [4.013, 2.317, 5.325], [2.007, 5.793, 5.325], [0.0, 9.268, 5.325], [4.013, 9.268, 5.325], [4.027, 9.265, 7.746], [-0.004, 9.264, 7.778], [8.013, 2.309, 7.79], [1.978, 5.818, 7.791], [6.012, 12.755, 7.8], [2.006, 12.74, 7.808], [4.035, 2.309, 7.81], [5.99, 5.781, 7.813], [2.023, 10.397, 8.563], [2.006, 3.485, 8.593], [-0.005, 13.894, 8.643], [6.022, 10.434, 8.623], [3.977, 6.976, 8.619], [7.99, 6.958, 8.662], [6.031, 3.469, 8.684], [4.007, 13.896, 8.709], [2.177, 10.106, 10.946], [3.846, 7.414, 11.018], [2.038, 3.457, 11.047], [7.909, 13.873, 11.09], [6.096, 10.391, 11.098], [7.898, 7.042, 11.131], [6.03, 3.404, 11.149], [4.04, 13.894, 11.237], [0.283, 11.274, 12.13], [5.943, 8.185, 12.134], [3.889, 11.326, 12.182], [-0.02, 4.826, 12.21], [2.634, 5.552, 12.249], [5.321, 5.552, 12.264], [0.251, 2.201, 12.298], [3.843, 2.375, 12.314], [6.002, 1.248, 12.368], [6.06, 12.694, 12.419], [1.757, 8.13, 12.376], [1.907, 13.55, 12.532], [5.911, 2.616, 14.588], [5.904, 8.288, 14.59], [5.916, 11.115, 14.621], [0.578, 11.017, 14.638], [3.251, 11.016, 14.65], [0.576, 5.404, 14.641], [3.227, 8.233, 14.64], [5.939, 13.865, 14.729], [3.254, 5.426, 14.696], [5.926, 5.396, 14.688], [0.57, 8.211, 14.668], [3.219, 2.63, 14.726], [0.581, 2.613, 14.738], [3.233, 13.787, 14.79], [0.603, 13.778, 14.826], [7.263, 12.378, 16.436], [7.252, 9.635, 16.339], [7.23, 6.819, 16.329], [7.243, 4.01, 16.393], [7.258, 1.297, 16.486], [4.583, 12.387, 16.428], [4.592, 9.642, 16.37], [4.578, 6.836, 16.358], [4.566, 4.014, 16.396], [4.58, 1.304, 16.471], [1.919, 12.349, 16.483], [1.906, 9.617, 16.384], [1.884, 6.807, 16.403], [1.879, 4.06, 16.396], [1.912, 1.28, 16.51], [0.568, 13.76, 18.125], [0.565, 10.955, 18.097], [0.544, 8.2, 18.064], [0.535, 5.439, 18.12], [0.561, 2.684, 18.148], [5.92, 13.778, 18.109], [5.924, 10.992, 18.095], [5.914, 8.221, 18.04], [5.9, 5.438, 18.086], [5.908, 2.681, 18.13], [3.255, 13.769, 18.14], [3.256, 10.966, 18.117], [3.237, 8.21, 18.048], [3.23, 5.444, 18.113], [3.228, 2.691, 18.129], [0.579, 13.757, 20.61], [0.58, 11.023, 20.584], [0.556, 8.273, 20.575], [0.564, 5.436, 20.641], [0.559, 2.593, 20.636], [5.922, 13.758, 20.603], [5.923, 11.026, 20.588], [5.907, 8.264, 20.551], [5.9, 5.44, 20.621], [5.907, 2.611, 20.614], [3.255, 13.761, 20.634], [3.252, 11.019, 20.612], [3.23, 8.252, 20.544], [3.233, 5.436, 20.635], [3.23, 2.614, 20.605], [7.272, 12.386, 22.29], [7.242, 9.687, 22.287], [7.233, 6.947, 22.252], [7.234, 3.952, 22.27], [7.24, 1.188, 22.325], [4.606, 12.389, 22.323], [4.596, 9.639, 22.268], [4.562, 6.944, 22.278], [4.557, 3.949, 22.301], [4.593, 1.236, 22.32], [1.917, 12.388, 22.313], [1.905, 9.66, 22.29], [1.898, 6.945, 22.272], [1.902, 3.945, 22.3], [1.91, 1.21, 22.337]]}, "structure_relaxed_in_r2scan": {"lattice_angstrom": [[8.027, 0.0, 0.0], [0.0, 13.902, 0.0], [-3.003, -0.322, 40.49]], "species": ["Ga", "Ga", "Ga", "Ga", "Ga", "Ga", "Ga", "Ga", "Ga", "Ga", "Ga", "Ga", "Ga", "Ga", "Ga", "Ga", "Ga", "Ga", "Ga", "Ga", "Ga", "Ga", "Ga", "Ga", "Ge", "Ge", "Ge", "Ge", "Ge", "Ge", "Ge", "Ge", "Ge", "Ge", "Ge", "Ge", "Ge", "Ge", "Ge", "Ge", "Ge", "Ge", "Ge", "Ge", "Ge", "Ge", "Ge", "Ge", "Ge", "Ge", "Ge", "Ge", "Ge", "Ge", "Ge", "Ge", "Ge", "Ge", "Ge", "Ge", "Ge", "Ge", "Ge", "Ge", "Ge", "Ge", "Ge", "Ge", "Ge", "Ge", "Ge", "Ge", "Ge", "Ge", "Ge", "Ge", "Ge", "Ge", "Ge", "Ge", "Ge", "Ge", "Ge", "Ge", "Ge", "Ge", "Ge", "Ge", "Ge", "Ge", "Ge", "Ge", "Ge", "Ge", "Ge", "Ge", "Ge", "Ge", "Ge", "Ge", "Ge", "Ge", "Ge", "Ge", "Ge", "Ge", "Ge", "Ge", "Ge", "Ge", "Ge", "Ge", "Ge", "Ge", "Ge", "Ge", "Ge", "Ge", "Ge", "Ge", "Ge", "Ge", "Ge", "Ge", "Ge", "Ge", "Ge", "Ge", "Ge", "Ge", "Ge", "Ge", "Ge", "Ge", "Ge", "Ge", "Ga", "Ga", "Ge", "Ga", "Ge", "Ge", "Ga", "Ge", "Ga", "Ga", "Ga", "Ga", "Ga", "Ga", "Ga", "Ga", "Cu", "Ga", "Ga", "Ga", "Ga", "Ga", "Ga", "Ga", "Ga", "Ga", "Ga", "Ga", "Ga", "Ga", "Ga", "Ga", "Ga", "Ga", "Ga", "Cu", "Cu", "Cu", "Cu", "Cu", "Cu", "Cu", "Cu", "Cu", "Cu", "Cu", "Cu", "Cu", "Cu", "Cu", "Ga", "Ga", "Ga", "Ga", "Ga", "Ga", "Ga", "Ga", "Ga", "Ga", "Ga", "Ga", "Ga", "Ga", "Ga", "Ga", "Ga", "Ga", "Ga", "Ga", "Ga", "Ga", "Ga", "Ga", "Ga", "Ga", "Ga", "Ga", "Ga", "Ga", "Cu", "Cu", "Cu", "Cu", "Cu", "Cu", "Cu", "Cu", "Cu", "Cu", "Cu", "Cu", "Cu", "Cu", "Cu"], "cartesian_positions_angstrom": [[3.53, 5.769, -16.702], [0.908, 5.774, -16.668], [6.211, 5.774, -16.582], [6.208, 8.628, -16.412], [6.31, 11.287, -16.364], [6.204, 2.914, -16.359], [3.618, 0.179, -16.374], [6.302, 0.228, -16.349], [3.5, 8.635, -16.425], [3.503, 2.896, -16.417], [3.603, 11.328, -16.378], [0.894, 0.207, -16.3], [0.898, 11.326, -16.328], [0.91, 2.92, -16.372], [0.908, 8.609, -16.378], [2.19, 12.725, -14.535], [5.409, 12.69, -14.467], [7.637, 8.236, -14.211], [4.578, 8.198, -14.205], [7.685, 3.361, -14.203], [4.487, 3.355, -14.173], [0.724, 5.812, -14.18], [3.474, 5.776, -14.192], [6.13, 5.793, -14.056], [2.024, 12.751, -12.056], [5.918, 12.716, -12.021], [4.085, 9.21, -11.988], [7.984, 9.241, -11.975], [7.986, 2.37, -11.955], [4.083, 2.369, -11.93], [2.017, 5.787, -11.878], [6.059, 5.786, -11.595], [7.985, 13.89, -11.274], [2.026, 10.402, -11.251], [3.989, 13.929, -11.13], [6.015, 10.426, -11.1], [2.018, 3.446, -11.098], [4.017, 6.982, -10.961], [0.039, 7.011, -10.932], [6.04, 3.446, -10.905], [8.016, 13.886, -8.734], [2.015, 10.425, -8.724], [3.995, 13.911, -8.651], [6.022, 10.438, -8.633], [2.01, 3.46, -8.625], [4.001, 6.938, -8.525], [0.028, 6.952, -8.506], [6.03, 3.454, -8.493], [0.017, 11.585, -7.832], [4.002, 11.588, -7.821], [1.982, 1.142, -7.817], [6.024, 1.116, -7.794], [6.021, 8.124, -7.782], [2.019, 8.15, -7.767], [0.022, 4.623, -7.762], [4.003, 4.614, -7.763], [6.02, 8.11, -5.325], [2.007, 8.11, -5.325], [8.027, 11.585, -5.325], [6.02, 1.158, -5.325], [4.013, 11.585, -5.325], [2.007, 1.158, -5.325], [8.027, 4.634, -5.325], [4.013, 4.634, -5.325], [0.0, 9.268, -4.506], [4.013, 9.268, -4.506], [2.007, 12.744, -4.506], [0.0, 2.317, -4.506], [6.02, 12.744, -4.506], [4.013, 2.317, -4.506], [2.007, 5.793, -4.506], [6.02, 5.793, -4.506], [8.027, 9.268, -2.048], [4.013, 9.268, -2.048], [2.007, 12.744, -2.048], [8.027, 2.317, -2.048], [6.02, 12.744, -2.048], [4.013, 2.317, -2.048], [2.007, 5.793, -2.048], [6.02, 5.793, -2.048], [2.007, 10.427, -1.229], [6.02, 10.427, -1.229], [4.013, 13.902, -1.229], [2.007, 3.476, -1.229], [0.0, 13.902, -1.229], [6.02, 3.476, -1.229], [4.013, 6.951, -1.229], [0.0, 6.951, -1.229], [2.007, 10.427, 1.229], [6.02, 10.427, 1.229], [4.013, 13.902, 1.229], [2.007, 3.476, 1.229], [8.027, 13.902, 1.229], [6.02, 3.476, 1.229], [4.013, 6.951, 1.229], [8.027, 6.951, 1.229], [4.013, 11.585, 2.048], [0.0, 11.585, 2.048], [6.02, 1.158, 2.048], [4.013, 4.634, 2.048], [2.007, 1.158, 2.048], [0.0, 4.634, 2.048], [6.02, 8.11, 2.048], [2.007, 8.11, 2.048], [4.013, 11.585, 4.506], [8.027, 11.585, 4.506], [6.02, 1.158, 4.506], [4.013, 4.634, 4.506], [2.007, 1.158, 4.506], [8.027, 4.634, 4.506], [6.02, 8.11, 4.506], [2.007, 8.11, 4.506], [6.02, 12.744, 5.325], [2.007, 12.744, 5.325], [0.0, 2.317, 5.325], [6.02, 5.793, 5.325], [4.013, 2.317, 5.325], [2.007, 5.793, 5.325], [0.0, 9.268, 5.325], [4.013, 9.268, 5.325], [4.023, 9.263, 7.736], [-0.009, 9.263, 7.765], [8.015, 2.306, 7.783], [1.986, 5.819, 7.786], [6.016, 12.754, 7.787], [2.005, 12.738, 7.805], [4.035, 2.312, 7.802], [6.001, 5.779, 7.799], [2.014, 10.396, 8.541], [2.005, 3.484, 8.565], [-0.009, 13.891, 8.631], [6.017, 10.432, 8.599], [3.996, 6.971, 8.591], [7.994, 6.961, 8.632], [6.035, 3.468, 8.661], [4.016, 13.894, 8.673], [2.127, 10.118, 10.92], [3.897, 7.414, 10.979], [2.055, 3.468, 11.018], [7.903, 13.87, 11.072], [6.044, 10.378, 11.069], [7.941, 7.081, 11.095], [6.038, 3.383, 11.118], [4.065, 13.895, 11.186], [0.273, 11.284, 12.128], [5.974, 8.18, 12.163], [3.841, 11.333, 12.173], [0.05, 4.846, 12.201], [2.697, 5.551, 12.253], [5.41, 5.54, 12.241], [0.274, 2.185, 12.293], [3.839, 2.362, 12.311], [6.006, 1.234, 12.348], [6.046, 12.671, 12.421], [1.824, 8.119, 12.368], [1.939, 13.651, 12.51], [5.912, 2.607, 14.652], [5.914, 8.298, 14.634], [5.912, 11.11, 14.683], [0.559, 10.999, 14.662], [3.248, 11.007, 14.668], [0.57, 5.424, 14.658], [3.23, 8.244, 14.668], [5.925, 13.875, 14.728], [3.242, 5.428, 14.72], [5.918, 5.394, 14.699], [0.563, 8.221, 14.662], [3.215, 2.633, 14.744], [0.57, 2.619, 14.752], [3.228, 13.78, 14.797], [0.589, 13.766, 14.852], [7.256, 12.376, 16.47], [7.258, 9.624, 16.399], [7.223, 6.811, 16.358], [7.25, 4.028, 16.421], [7.258, 1.294, 16.525], [4.58, 12.388, 16.463], [4.589, 9.637, 16.413], [4.576, 6.827, 16.37], [4.556, 4.03, 16.429], [4.576, 1.301, 16.508], [1.921, 12.346, 16.5], [1.9, 9.606, 16.417], [1.88, 6.813, 16.422], [1.877, 4.063, 16.429], [1.913, 1.268, 16.529], [0.566, 13.754, 18.144], [0.569, 10.966, 18.118], [0.546, 8.197, 18.078], [0.539, 5.447, 18.138], [0.563, 2.684, 18.154], [5.922, 13.776, 18.124], [5.928, 10.991, 18.114], [5.907, 8.2, 18.053], [5.9, 5.44, 18.112], [5.91, 2.687, 18.133], [3.259, 13.765, 18.146], [3.248, 10.965, 18.126], [3.237, 8.202, 18.06], [3.232, 5.446, 18.14], [3.225, 2.688, 18.138], [0.571, 13.754, 20.63], [0.58, 11.038, 20.629], [0.546, 8.273, 20.592], [0.566, 5.438, 20.66], [0.556, 2.612, 20.657], [5.917, 13.749, 20.647], [5.913, 11.042, 20.602], [5.902, 8.248, 20.576], [5.881, 5.454, 20.65], [5.908, 2.62, 20.618], [3.263, 13.758, 20.643], [3.242, 11.033, 20.637], [3.229, 8.244, 20.551], [3.23, 5.438, 20.697], [3.224, 2.634, 20.612], [7.255, 12.385, 22.32], [7.227, 9.685, 22.287], [7.235, 6.956, 22.262], [7.222, 3.949, 22.28], [7.24, 1.187, 22.322], [4.597, 12.392, 22.354], [4.589, 9.634, 22.271], [4.549, 6.962, 22.312], [4.558, 3.932, 22.325], [4.581, 1.249, 22.314], [1.93, 12.389, 22.334], [1.913, 9.658, 22.302], [1.894, 6.962, 22.289], [1.907, 3.922, 22.322], [1.916, 1.212, 22.334]]}}, {"contact_face": "(101)", "contact_strains_percent": [3.6, -6.6], "area_angstrom2": 69.7, "formula": "Cu16Ga36Ge80", "electron_barrier_eV": 0.68, "hole_barrier_eV": -0.03, "interface_energy_J_per_m2": 0.59, "k_mesh": [4, 4, 1], "largest_force_eV_per_angstrom": 0.077, "relaxation_settled": true, "thickest_mixed_layer_angstrom": 0.0, "contact_atoms": 52, "contact_atoms_over_3.6_angstrom_from_the_semiconductors": 42, "structure_from_the_learned_potential": {"lattice_angstrom": [[0.0, 6.951, 0.0], [-10.033, -3.476, 0.0], [-1.146, -1.664, 38.709]], "species": ["Ga", "Ga", "Cu", "Cu", "Cu", "Cu", "Ga", "Ga", "Ga", "Ga", "Ga", "Ga", "Ga", "Ga", "Ge", "Ge", "Ge", "Ge", "Ge", "Ge", "Ge", "Ge", "Ge", "Ge", "Ge", "Ge", "Ge", "Ge", "Ge", "Ge", "Ge", "Ge", "Ge", "Ge", "Ge", "Ge", "Ge", "Ge", "Ge", "Ge", "Ge", "Ge", "Ge", "Ge", "Ge", "Ge", "Ge", "Ge", "Ge", "Ge", "Ge", "Ge", "Ge", "Ge", "Ge", "Ge", "Ge", "Ge", "Ge", "Ge", "Ge", "Ge", "Ge", "Ge", "Ge", "Ge", "Ge", "Ge", "Ge", "Ge", "Ge", "Ge", "Ge", "Ge", "Ge", "Ge", "Ge", "Ge", "Ge", "Ge", "Ge", "Ge", "Ge", "Ge", "Ge", "Ge", "Ge", "Ge", "Ge", "Ge", "Ge", "Ge", "Ge", "Ge", "Ga", "Ga", "Ga", "Ga", "Ga", "Ga", "Ga", "Cu", "Ga", "Cu", "Ga", "Ga", "Cu", "Cu", "Ga", "Ga", "Ga", "Ga", "Cu", "Cu", "Cu", "Cu", "Ga", "Ga", "Ga", "Ga", "Ga", "Ga", "Ga", "Ga", "Cu", "Cu", "Cu", "Cu", "Ga", "Ga", "Ga", "Ga"], "cartesian_positions_angstrom": [[-8.094, 0.015, -15.924], [-2.03, 1.478, -15.846], [-6.031, 1.198, -15.686], [-4.031, -0.245, -15.719], [-7.84, -2.378, -15.638], [-10.096, 3.46, -15.559], [-3.002, 3.988, -15.318], [-0.367, 4.512, -15.316], [-5.629, 3.61, -15.261], [-8.029, 2.344, -14.544], [-9.818, -1.366, -14.423], [-6.037, -0.962, -14.399], [-2.104, 6.174, -14.259], [-4.1, 1.786, -14.289], [-9.997, -1.159, -11.966], [-8.032, 2.302, -12.029], [-6.013, -1.125, -11.928], [-4.007, 2.261, -11.889], [-2.004, 5.848, -11.844], [-1.986, 3.478, -11.135], [-6.036, 3.477, -11.146], [-9.99, 3.488, -11.078], [-8.019, 0.021, -11.084], [-4.026, -0.015, -10.977], [-2.0, 3.471, -8.65], [-6.02, 3.476, -8.66], [-10.01, 3.481, -8.617], [-8.03, 0.011, -8.618], [-4.017, -0.005, -8.544], [-8.01, -2.309, -7.789], [-0.004, 4.638, -7.79], [-4.012, 4.614, -7.787], [-1.989, 1.16, -7.787], [-6.03, 1.171, -7.781], [-8.027, -2.317, -5.325], [-4.013, 4.634, -5.325], [-6.02, 1.158, -5.325], [0.0, 4.634, -5.325], [-2.007, 1.158, -5.325], [-6.02, -1.158, -4.506], [-2.007, 5.793, -4.506], [-4.013, 2.317, -4.506], [-8.027, 2.317, -4.506], [0.0, 2.317, -4.506], [-6.02, -1.158, -2.048], [-2.007, 5.793, -2.048], [-4.013, 2.317, -2.048], [-8.027, 2.317, -2.048], [0.0, 2.317, -2.048], [-4.013, 0.0, -1.229], [0.0, 6.951, -1.229], [-2.007, 3.476, -1.229], [-6.02, 3.476, -1.229], [-8.027, 0.0, -1.229], [-4.013, 0.0, 1.229], [0.0, 6.951, 1.229], [-2.007, 3.476, 1.229], [-6.02, 3.476, 1.229], [-8.027, 0.0, 1.229], [-2.007, 1.158, 2.048], [-8.027, -2.317, 2.048], [0.0, 4.634, 2.048], [-4.013, 4.634, 2.048], [-6.02, 1.158, 2.048], [-2.007, 1.158, 4.506], [-8.027, -2.317, 4.506], [0.0, 4.634, 4.506], [-4.013, 4.634, 4.506], [-6.02, 1.158, 4.506], [0.0, 2.317, 5.325], [-6.02, -1.158, 5.325], [-8.027, 2.317, 5.325], [-2.007, 5.793, 5.325], [-4.013, 2.317, 5.325], [-8.039, 2.33, 7.779], [-10.039, -1.151, 7.785], [-6.003, -1.17, 7.784], [-2.013, 5.799, 7.792], [-4.031, 2.301, 7.801], [-8.007, 0.006, 8.562], [-2.024, 3.476, 8.602], [-0.01, 0.014, 8.631], [-6.039, 3.469, 8.64], [-4.016, -0.016, 8.673], [-8.008, 0.007, 11.002], [-2.046, 3.462, 11.054], [-0.019, 0.026, 11.104], [-6.033, 3.46, 11.115], [-4.024, -0.021, 11.169], [-10.034, 1.144, 11.811], [-8.04, -2.277, 11.925], [-2.019, 1.176, 11.983], [-4.037, 4.58, 12.022], [-6.036, 1.144, 12.003], [-9.633, 0.851, 14.191], [-8.382, -1.54, 14.252], [-4.111, 3.609, 14.331], [-2.276, 1.721, 14.391], [-5.714, 1.221, 14.502], [-1.86, 4.569, 15.33], [-8.143, 2.405, 15.325], [-0.295, 2.56, 15.761], [-6.134, -1.058, 15.84], [-5.987, 3.293, 15.879], [-3.501, -0.026, 15.858], [-0.65, 0.108, 15.98], [-8.24, -2.375, 16.438], [-4.01, 4.612, 16.62], [-9.222, 0.643, 17.434], [-1.819, 3.206, 17.697], [-4.293, 2.263, 17.649], [-6.747, 1.434, 17.581], [-9.836, -1.705, 18.235], [-2.328, 0.82, 18.191], [-4.788, -0.175, 18.12], [-7.294, -0.889, 18.269], [-0.302, 6.184, 18.522], [-2.756, 5.342, 18.672], [-5.38, 4.402, 18.727], [-7.822, 3.599, 18.651], [-8.79, -0.474, 20.278], [-1.284, 2.052, 20.305], [-3.785, 1.178, 20.367], [-6.253, 0.281, 20.34], [-9.359, -2.939, 20.626], [-1.792, -0.363, 20.71], [-4.281, -1.238, 20.706], [-6.85, -2.031, 20.935], [-9.858, 1.598, 21.096], [-2.354, 4.158, 21.128], [-4.912, 3.301, 21.123], [-7.39, 2.426, 20.951]]}, "structure_relaxed_in_r2scan": {"lattice_angstrom": [[0.0, 6.951, 0.0], [-10.033, -3.476, 0.0], [-1.244, -1.68, 38.672]], "species": ["Ga", "Ga", "Cu", "Cu", "Cu", "Cu", "Ga", "Ga", "Ga", "Ga", "Ga", "Ga", "Ga", "Ga", "Ge", "Ge", "Ge", "Ge", "Ge", "Ge", "Ge", "Ge", "Ge", "Ge", "Ge", "Ge", "Ge", "Ge", "Ge", "Ge", "Ge", "Ge", "Ge", "Ge", "Ge", "Ge", "Ge", "Ge", "Ge", "Ge", "Ge", "Ge", "Ge", "Ge", "Ge", "Ge", "Ge", "Ge", "Ge", "Ge", "Ge", "Ge", "Ge", "Ge", "Ge", "Ge", "Ge", "Ge", "Ge", "Ge", "Ge", "Ge", "Ge", "Ge", "Ge", "Ge", "Ge", "Ge", "Ge", "Ge", "Ge", "Ge", "Ge", "Ge", "Ge", "Ge", "Ge", "Ge", "Ge", "Ge", "Ge", "Ge", "Ge", "Ge", "Ge", "Ge", "Ge", "Ge", "Ge", "Ge", "Ge", "Ge", "Ge", "Ge", "Ga", "Ga", "Ga", "Ga", "Ga", "Ga", "Ga", "Cu", "Ga", "Cu", "Ga", "Ga", "Cu", "Cu", "Ga", "Ga", "Ga", "Ga", "Cu", "Cu", "Cu", "Cu", "Ga", "Ga", "Ga", "Ga", "Ga", "Ga", "Ga", "Ga", "Cu", "Cu", "Cu", "Cu", "Ga", "Ga", "Ga", "Ga"], "cartesian_positions_angstrom": [[-8.106, 0.026, -15.899], [-2.011, 1.501, -15.852], [-6.016, 1.134, -15.593], [-4.003, -0.282, -15.696], [-7.847, -2.37, -15.586], [-10.081, 3.477, -15.555], [-3.087, 4.036, -15.292], [-0.364, 4.528, -15.197], [-5.694, 3.532, -15.174], [-8.013, 2.332, -14.497], [-9.808, -1.352, -14.378], [-6.054, -0.993, -14.373], [-2.066, 6.199, -14.244], [-4.067, 1.788, -14.271], [-10.009, -1.147, -11.927], [-8.046, 2.313, -11.989], [-6.019, -1.131, -11.908], [-4.008, 2.285, -11.866], [-2.017, 5.858, -11.82], [-1.992, 3.482, -11.122], [-6.038, 3.473, -11.128], [-10.003, 3.491, -11.06], [-8.022, 0.017, -11.077], [-4.038, -0.004, -10.98], [-2.005, 3.485, -8.639], [-6.026, 3.48, -8.642], [-10.019, 3.484, -8.599], [-8.03, 0.015, -8.611], [-4.023, -0.001, -8.545], [-8.016, -2.31, -7.791], [-0.004, 4.635, -7.791], [-4.016, 4.616, -7.791], [-1.998, 1.165, -7.793], [-6.031, 1.17, -7.782], [-8.027, -2.317, -5.325], [-4.013, 4.634, -5.325], [-6.02, 1.158, -5.325], [0.0, 4.634, -5.325], [-2.007, 1.158, -5.325], [-6.02, -1.158, -4.506], [-2.007, 5.793, -4.506], [-4.013, 2.317, -4.506], [-8.027, 2.317, -4.506], [0.0, 2.317, -4.506], [-6.02, -1.158, -2.048], [-2.007, 5.793, -2.048], [-4.013, 2.317, -2.048], [-8.027, 2.317, -2.048], [0.0, 2.317, -2.048], [-4.013, 0.0, -1.229], [0.0, 6.951, -1.229], [-2.007, 3.476, -1.229], [-6.02, 3.476, -1.229], [-8.027, 0.0, -1.229], [-4.013, 0.0, 1.229], [0.0, 6.951, 1.229], [-2.007, 3.476, 1.229], [-6.02, 3.476, 1.229], [-8.027, 0.0, 1.229], [-2.007, 1.158, 2.048], [-8.027, -2.317, 2.048], [0.0, 4.634, 2.048], [-4.013, 4.634, 2.048], [-6.02, 1.158, 2.048], [-2.007, 1.158, 4.506], [-8.027, -2.317, 4.506], [0.0, 4.634, 4.506], [-4.013, 4.634, 4.506], [-6.02, 1.158, 4.506], [0.0, 2.317, 5.325], [-6.02, -1.158, 5.325], [-8.027, 2.317, 5.325], [-2.007, 5.793, 5.325], [-4.013, 2.317, 5.325], [-8.03, 2.327, 7.786], [-10.032, -1.161, 7.786], [-5.998, -1.176, 7.788], [-2.005, 5.794, 7.793], [-4.018, 2.299, 7.801], [-8.003, -0.004, 8.55], [-2.008, 3.469, 8.592], [-0.003, -0.001, 8.626], [-6.023, 3.458, 8.632], [-4.005, -0.025, 8.652], [-7.995, -0.009, 10.993], [-2.022, 3.445, 11.051], [-0.001, 0.018, 11.104], [-6.006, 3.45, 11.114], [-4.0, -0.026, 11.14], [-10.015, 1.134, 11.784], [-8.014, -2.305, 11.902], [-2.002, 1.153, 11.964], [-4.003, 4.581, 11.982], [-6.014, 1.118, 11.951], [-9.574, 0.849, 14.174], [-8.293, -1.513, 14.223], [-4.047, 3.664, 14.322], [-2.253, 1.702, 14.384], [-5.78, 1.104, 14.447], [-1.79, 4.689, 15.325], [-8.066, 2.432, 15.23], [-0.288, 2.598, 15.718], [-6.126, -1.142, 15.798], [-5.898, 3.208, 15.847], [-3.582, 0.002, 15.83], [-0.657, 0.158, 15.951], [-8.268, -2.406, 16.404], [-3.98, 4.605, 16.632], [-9.245, 0.647, 17.463], [-1.833, 3.206, 17.688], [-4.311, 2.274, 17.734], [-6.761, 1.467, 17.564], [-9.84, -1.715, 18.188], [-2.35, 0.818, 18.188], [-4.79, -0.173, 18.131], [-7.328, -0.862, 18.204], [-0.31, 6.193, 18.486], [-2.766, 5.354, 18.665], [-5.427, 4.455, 18.688], [-7.842, 3.64, 18.651], [-8.827, -0.504, 20.284], [-1.3, 2.033, 20.276], [-3.82, 1.17, 20.373], [-6.323, 0.294, 20.318], [-9.388, -2.955, 20.626], [-1.836, -0.363, 20.689], [-4.333, -1.219, 20.683], [-6.857, -2.021, 20.919], [-9.877, 1.596, 21.088], [-2.347, 4.148, 21.078], [-4.889, 3.324, 21.022], [-7.4, 2.455, 20.953]]}}], "notes_on_the_results": {"notes": ["at hole barriers under 0.02 eV the Fermi level is inside r²SCAN's own valence band, whose holes may hold the barrier up", "the search could add or remove atoms at the chemical potentials given, as if from a reservoir, and the interface energy includes what that gained; had the two crystals been their only source, with pure elements left over, the same cells would give 0.70 J/m², or less if those elements reacted in turn"]}, "run_times": ["structure search with the learned potential PET-MAD, 5 runs (132 to 231 atoms): 709 to 1,567 s each on 16 vCPUs (AMD EPYC).", "r²SCAN relaxation in our DFT code, 3 runs (132 to 158 atoms): 262 to 518 s each on 16 vCPUs (Intel Xeon).", "r²SCAN single point in our DFT code (158 atoms): 539 s on 60 vCPUs (AMD EPYC).", "r²SCAN single point in our DFT code, 2 runs (155 to 231 atoms): 176 to 217 s each on 60 vCPUs (AMD EPYC).", "r²SCAN relaxation in our DFT code (231 atoms): 209 s on 60 vCPUs (AMD EPYC).", "r²SCAN single point in our DFT code (132 atoms): 349 s on 16 vCPUs (Intel Xeon)."]}